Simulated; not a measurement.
{"formula": "Ba2Pd2Al3", "space_group": "C2/m", "property": "pair of antisites", "of": {"defect": "Al and Pd on each other's sites", "charge": 0}, "method": {"name": "r²SCAN supercell, relaxed in a fixed cell", "program": "dft", "known_error": "It wasn't checked against measurement; in our tests larger cells changed it by up to 0.52 eV, and may change it by more where the two atoms aren't neighbours or leave their sites."}, "notes": ["Two nearby atoms of unlike elements, from among Al, Ba and Pd, were exchanged in a supercell of 56 atoms that repeats every 11.6 Å, and all atoms were relaxed in the fixed cell.", "An element's sites are numbered in the order in which the structure lists them."], "structure": {"cell": {"a": 12.276, "b": 4.24, "c": 7.863, "beta": 123.33}, "sites": [["Ba", "4i", 0.3683, 0, 0.2393], ["Pd", "4i", 0.3759, 0, 0.7916], ["Al", "2a", 0, 0, 0], ["Al", "4i", 0.1642, 0, 0.428]], "relaxed_in": "r²SCAN", "starting_structure": "a calculated one from the Alexandria database"}, "values": {"energy_to_exchange_two_nearby_atoms_eV": 0.8}, "ground_state": {"method": "r²SCAN", "program": "dft", "energy_above_hull_meV_per_atom": 26, "magnetic_order": "none"}, "notes_on_the_results": {"notes": ["The cheapest pair that stays exchanged is Al2–Pd (2.60 Å), whose exchange takes 0.80 eV.", "The mean distance to the atoms that were nearest to each site goes from 2.69 to 2.69 Å with Pd on Al2's site (4 Al and 2 Pd, which end at 2.50 to 2.91 Å) and from 2.60 to 2.66 Å with Al on Pd's site (4 Al and 1 Pd, which end at 2.50 to 2.78 Å).", "A learned potential (PET-OMat) gave DFT its first guesses, and found no other low minimum by pushing the atoms around this pair, leaving aside any in which it goes back. Also relaxed: Al1–Pd (2.60 Å), 0.31 eV higher; Ba–Pd (4.29 Å) from a pushed guess, 2.00 eV higher. Part of that comparison is only on the relaxation's coarser k-points. Ba–Pd (3.57 Å) and Ba–Pd (3.28 Å) don't count, since on relaxing one of the two atoms goes back to its own site. Further pairs were relaxed only with that potential, which puts Al2–Ba (3.56 Å), Al2–Ba (3.74 Å), Al1–Ba (3.74 Å) and 2 more higher, though it can misrank them."]}, "run_times": {"this_property": ["The learned potential PET-OMat, relaxations of a supercell with an antisite pair, 2 runs (56 atoms): 35 s (9 defect positions) and 36 s (1 defect position) on 16 vCPUs (Intel Xeon).", "r²SCAN relaxation in a fixed cell, 7 runs (56 atoms, 12 k-points): from 36 s (4 steps) to 3.0 min (22 steps) on 16 vCPUs (AMD EPYC), summing to 8.4 min.", "r²SCAN single point, 13 runs: from 18 s (7 atoms, 960 k-points) to 3.4 min (56 atoms, 120 k-points) on 16 vCPUs (AMD EPYC), summing to 23 min.", "r²SCAN single point (7 atoms, 96 k-points): 12 s on 4 vCPUs (AMD EPYC).", "Together these used 8.8 vCPU-hours.", "Its runs, timed or not, include those on the perfect crystal."]}}